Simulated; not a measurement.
{"formula": "In3Te4", "space_group": "R-3m", "property": "dilute substitutional solute", "of": {"solute": "Nb"}, "method": {"name": "r²SCAN+rVV10 supercell, relaxed in a fixed cell and corrected for its strain", "program": "dft", "known_error": "In pure non-magnetic metals, plain r²SCAN missed 22 measured heats of solution by 0.13 eV on average and up to 0.5, 32 changes of volume by 0.6 Å³ and up to 3.8, with transition metals' the worst, and 18 bindings with a vacancy by 0.07 eV and up to 0.2, and all three heats at saturation were 0.3 to 0.7 eV too high; no compound was checked."}, "notes": ["One atom of Nb took the place of one of In or Te in a supercell of 49 atoms that repeats every 11.3 Å, and the atoms were relaxed in the fixed cell. Each of four unlike sites was calculated.", "An element's sites are numbered in the order in which the structure lists them.", "The values leave out spin–orbit coupling."], "values": {"replaces": "In", "site": ["In", "6c", 0, 0, 0.4257], "heat_of_solution_from_its_element_eV": 0.01, "chemical_potential_of_the_replaced_atom_for_that_heat_from_its_element_eV": -0.52, "heat_of_solution_at_saturation_eV": 0.94, "change_of_volume_Å3_per_solute_atom": -4.4, "solute_moment_μB": 1.3}, "structure": {"cell": {"a": 4.279, "c": 41.023}, "sites": [["In", "3a", 0, 0, 0], ["In", "6c", 0, 0, 0.4257], ["Te", "6c", 0, 0, 0.1279], ["Te", "6c", 0, 0, 0.2907]], "relaxed_in": "r²SCAN+rVV10", "starting_structure": "a calculated one from the Materials Project"}, "ground_state": {"method": "r²SCAN+rVV10", "program": "dft", "energy_above_hull_meV_per_atom": 23, "magnetic_order": "none"}, "notes_on_the_results": {"notes": ["Its heat of solution on In2 is 0.01 eV, counted from bcc Nb (space group Im-3m). By these energies the host lies above a mixture of other phases, and so can't grow in equilibrium. The conditions that those would set stand in for its growth, with a chemical potential, counted from the element at 0 K, of −0.52 eV for In. The heat would be 0.10 eV on In1, 2.16 eV on Te2 and 2.45 eV on Te1. At saturation the heat on In2 is 0.94 eV, with chemical potentials, counted from the elements at 0 K, of −0.93 eV for Nb and −0.52 eV for In, in equilibrium with solid InTe (structure by analogy), solid In₇Te₁₀ from the Materials Project and solid NbTe₂ from the Materials Project. That heat depends on how stable solid InTe really is, for which only a predicted structure was used. The higher the heat at saturation, the less dissolves. The host lies 23 meV per atom above its competing phases of other formulas, and is taken as level with them for the chemical potentials, which is a convention: setting them by the host and some of those phases could move a heat by many times that much.", "With the Nb on In2, relaxing moves the nearest atoms: 6 Te by 0.09 to 0.20 Å inwards. The Nb ends 0.23 Å off the site, and as nearest neighbours has 6 Te at 2.79 to 2.97 Å. By the cell's stress and the host's bulk modulus, each atom of Nb would shrink the crystal by 4.4 Å³, or 14% of a mean atom's volume. The Nb has a moment of 1.26 μB. A real solute's may fluctuate or be screened, which this calculation can't show, and its size and heat depend on it. The cell has a net moment of 2.13 μB, along the solute's.", "On In1 the Nb would change the volume by −0.9 Å³, has a moment of 1.56 μB, and has 6 Te at 2.86 Å. On Te2 it would change the volume by +5.1 Å³, ends 1.45 Å off the site, has next to no moment, and has 6 In at 2.85 to 3.00 Å and 3 Te at 2.93 Å.", "With the Nb on Te1, a check fails. One Te lies 7.9 Å away, about as far as the supercell reaches, yet its bond to one In, which is 6.8 Å from the defect, goes from 3.20 to 2.95 Å. So the distortion may be that of the defect and its copies together, and a lone one's may differ. That bears only on a much dearer site's figure.", "No site between the atoms was calculated. Each cell was relaxed again after the Nb had been pushed 0.3 Å off its place, so that no symmetry could hold it. That gained no more than 0.02 eV. A lower form may still have been missed. Zero-point motion and the entropy of vibrations are left out."]}, "run_times": {"this_property": ["Choice of a supercell: 3 s on 16 vCPUs (Intel Xeon).", "r²SCAN+rVV10 single point (7 atoms, 700 k-points): 28 s on 16 vCPUs (AMD EPYC).", "r²SCAN+rVV10 single point, 10 runs: from 28 s (7 atoms, 700 k-points) to 8.8 min (49 atoms, 100 k-points, spin-polarised) on 16 vCPUs, summing to 32 min.", "r²SCAN+rVV10 relaxation in a fixed cell, 14 runs (49 atoms, 18 k-points): from 41 s (5 steps) to 4.3 min (spin-polarised, 6 steps) on 16 vCPUs (AMD EPYC), summing to 36 min.", "Together these used 18 vCPU-hours.", "Its runs, timed or not, include those on the perfect crystal, but not any shared ones behind its elements' energies and its competing phases."]}}